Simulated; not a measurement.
{"formula": "HfNi12Al3", "space_group": "P4/mmm", "property": "electric field gradients and quadrupole couplings", "method": {"name": "r²SCAN", "program": "our DFT code", "known_error": "In our tests on 74 crystals, none a known magnet or with a U, 83 quadrupole couplings lay typically 10% from the measured ones, but small ones can be far off, and in four salts with nearly degenerate d orbitals Fe's Mössbauer splittings were mostly 1.6 to 3 times too large."}, "notes": ["The gradients are for atoms at rest. Vzz is the tensor's principal value of largest size. A coupling is the size of eQVzz/h, for the isotope's tabulated quadrupole moment Q (Stone, IAEA, INDC(NDS)-0833, 2021). A site's number counts its element's sites in the structure's order.", "Spin–orbit coupling is left out, which can move the gradients at and beside Hf. In our tests it moved some heavy elements' by next to nothing, and Bi's in Bi₂Se₃ by over half.", "The gradients are those of the magnetic state, whose order, uneven filling of the orbitals or slight distortion can give a site a gradient or an asymmetry that the structure's symmetry forbids. Where it makes a site's atoms differ, the largest is given. An NQR line leaves out the hyperfine field of that order, which would split it.", "The remaining notes are on the crystal's structure and ground state.", "r²SCAN can give a metal moments that are too large, or that the real one lacks, and can choose the wrong order."], "caution": "Some of these results are doubtful; see the notes after them.", "values": {"sites": {"Hf": {"Vzz_1e21_V_per_m2": 1.56, "asymmetry": 0.0, "isotope": "177Hf", "quadrupole_coupling_size_MHz": 127, "highest_NQR_line_MHz": 27.3}, "Ni1": {"Vzz_1e21_V_per_m2": -4.87, "asymmetry": 0.0, "isotope": "61Ni", "quadrupole_coupling_size_MHz": 19.1, "highest_NQR_line_MHz": 9.54}, "Ni2": {"Vzz_1e21_V_per_m2": -1.18, "asymmetry": 0.0, "isotope": "61Ni", "quadrupole_coupling_size_MHz": 4.63, "highest_NQR_line_MHz": 2.31}, "Ni3": {"Vzz_1e21_V_per_m2": -0.96, "asymmetry": 0.0, "isotope": "61Ni", "quadrupole_coupling_size_MHz": 3.76, "highest_NQR_line_MHz": 1.88}, "Ni4": {"Vzz_1e21_V_per_m2": -2.1, "asymmetry": 0.31, "isotope": "61Ni", "quadrupole_coupling_size_MHz": 8.23, "highest_NQR_line_MHz": 4.18}, "Ni5": {"Vzz_1e21_V_per_m2": -1.72, "asymmetry": 0.47, "isotope": "61Ni", "quadrupole_coupling_size_MHz": 6.76, "highest_NQR_line_MHz": 3.5}, "Al1": {"Vzz_1e21_V_per_m2": 0.07, "asymmetry": 0.0, "Vzz_axis": "along c", "isotope": "27Al", "quadrupole_coupling_size_MHz": 0.243, "highest_NQR_line_MHz": 0.073}, "Al2": {"Vzz_1e21_V_per_m2": -0.03}}}, "structure": {"cell": {"a": 3.589, "c": 14.118}, "sites": [["Hf", "1a", 0, 0, 0], ["Ni", "1c", 0.5, 0.5, 0], ["Ni", "1d", 0.5, 0.5, 0.5], ["Ni", "2h", 0.5, 0.5, 0.2559], ["Ni", "4i", 0, 0.5, 0.1347], ["Ni", "4i", 0, 0.5, 0.3776], ["Al", "1b", 0, 0, 0.5], ["Al", "2g", 0, 0, 0.2565]], "relaxed_in": "r²SCAN", "starting_structure": "a calculated one from the Materials Project"}, "ground_state": {"method": "r²SCAN", "program": "our DFT code", "energy_above_hull_meV_per_atom": 7, "magnetic_order": "ferromagnetic", "kind_of_order_is_decided_in_this_method": false}, "notes_on_the_results": {"notes": ["At Al1, a coarser mesh of k-points changes the gradient by 11%.", "At Al2, a coarser mesh of k-points changes the gradient by 18%.", "By Löwdin's projections, Al1's p orbital along the axis of Vzz holds 0.83 electrons, and the two across it 0.85 each on average; Al2's p orbital along the axis of Vzz holds 0.85 electrons, and the two across it 0.85 each on average. These counts move charge from anions to cations, so they compare only between sites with like neighbours, and to about 0.03 electron. In our tests an imbalance of under 0.2 electron followed the gradient poorly.", "The gradient at Ni1, Ni2, Ni3, Ni4 and Ni5 is less sure than the known error says. In our repeats of gradients over 0.3 × 10²¹ V/m² that passed our other checks, our DFT code's and VASP's sizes differed by over a quarter at 17 of 48 sites of Ni and 12 of 44 of Ir, against 4% of all others.", "At Hf, Ni1, Ni2, Ni3, Ni4 and Ni5, a coarser mesh of k-points may change the gradient by up to a quarter, or by 0.04 × 10²¹ V/m² where it is small.", "At Al2 the asymmetry comes out as 0.00, with Vzz along c, and 27Al's coupling and highest NQR line as 0.124 and 0.037 MHz. Only Vzz is given as a value, and it shows only that the gradient is near zero, since in a metal so small a one may be mostly the k-mesh's noise.", "The remaining notes are on the crystal's structure and ground state.", "The magnetic order is undecided, since the lowest states are too close to rank with confidence."]}, "run_times": {"this_property": ["Our DFT code, r²SCAN single point with electric field gradients, 2 runs (16 atoms, spin-polarised): 47 s (484 k-points) and 95 s (972 k-points) on 16 vCPUs (AMD EPYC).", "Our DFT code, r²SCAN single point (16 atoms, 1,352 k-points, spin-polarised): 1.8 min on 16 vCPUs (AMD EPYC).", "Together these used 67 vCPU-minutes."]}}